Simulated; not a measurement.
{"property": "formation energy and charge levels of a defect in a 2D semiconductor or insulator", "host": "monolayer SnSe₂ (1T)", "formula": "SnSe2", "defect": "H on a site of Se", "symbol": "H_Se", "series": ["Atoms on a site of Se, in monolayer SnSe₂, with what is put in changing", "Monolayers with H on the site of an anion, with the host changing"], "method": "Plane-wave PAW DFT in our DFT code, on a free-standing monolayer that repeats only in its plane, with no symmetry and no vibrations. r²SCAN+rVV10 made 74 rough relaxations in a cell of 36 sites at one k-point, from different sites, remade bonds, random moves and net spins, and from the lowest neutral shapes among 120 relaxations in the learned potential PET-MAD and in another. r²SCAN+rVV10 relaxed the lowest few at each charge in the main cell of 108 sites at Γ, and HSE06, which has no dispersion here, relaxed the lowest few of those, and each charge's shape at the next. r²SCAN+rVV10 also tried HSE06's lowest. rev-vdW-DF2 relaxed only r²SCAN+rVV10's lowest, or failing that HSE06's. Each of these three functionals has its own lattice, which is held. Forces were brought under 0.025 eV/Å. The charges from −2 to +2 were tried. The screened hybrid is a single point on HSE06's structure. It is r²SCAN with a share of exact exchange that follows the sheet's calculated screening, from 10% at short range to 100% at long range. Spin–orbit coupling is only in the values that name it, which are single points with any moment along the normal. Each listed charge's lowest state in the main cell was tested by our DFT code's search for lower electronic states. A charged cell is corrected to a lone defect by our own form of the dielectric-slab correction (after Komsa and others, Phys. Rev. X 4, 031044), with r²SCAN+rVV10's static polarisabilities and the far atoms' potentials.", "lab_check_and_known_error": "This kind missed its lab check for levels, sites and ionisation energies, and passed it for the type of doping. The levels were measured by tunnelling in Mo and W dichalcogenides on substrates, while these sheets are free, and are themselves uncertain by 0.1 to 0.35 eV. With spin–orbit shifts added, HSE06's one-electron levels missed 21 measured depths by 0.30 eV on average (14% of the gap, against a mark of 10%), mostly by being shallower, and ordered 87% of clearly different pairs rightly. Its charge transition levels missed 12 by 0.29 eV (15%), the screened hybrid's by 0.27 (14%), and both ordered only 55% rightly. HSE06 had the measured type of doping in 24 of 26 cases, and the site, shape or spin in 10 of 14, some of them measured on thicker crystals, and two hosts' ionisation energies missed by 3% on average. Before doubtful measurements were set aside those were 25 of 29, 10 of 15 and, for three hosts, 6%. No formation energy was checked against a measurement. In r²SCAN+rVV10, and mostly in Mo and W dichalcogenides, a cell about twice as large moved formation energies and levels by 0.02 eV on average (under 1% of the mean energy or gap), though a shallow carrier's can move by 0.2. In that functional VASP repeated 49 formation energies to 0.02 eV on average (0.7% of their mean size), and 99 levels to under 0.01 eV (0.3% of the gap). In 59 cases from across this kind, a search with three times the starts found an HSE06 state that was over 0.1 eV lower (4% of a typical gap) at 10 of 195 charges, by up to 0.85 eV, though at none in a Mo or W dichalcogenide.", "definitions": "A defect counts as named while its guests stay near their sites and no other atom leaves its own by most of a bond. Other defects of the same atoms, such as swaps, weren't searched in full. Charge transition levels are thermodynamic, between the lowest shapes and spins found at each charge, and include the weakly screened energy of charging a sheet in vacuum. Of the band gaps, only the screened hybrid's and G₀W₀'s have that energy too, so a level just beyond another method's edge (a negative depth) can be inside a free sheet's gap. The screened hybrid's depths can be a few tenths of an eV too large, as its gap is mostly wider than G₀W₀'s and lacks spin–orbit coupling. A substrate or a dielectric would narrow the gap, and make donors and acceptors shallower. A carrier spreads over the cell if its mean weight on the outer half of the atoms is over 60% of that on all. A charge that is only such a carrier isn't counted, and a method that doesn't hold a charge has no value for its levels. A defect that is positive at mid-gap acts as a donor, and one that is negative as an acceptor, while a neutral one may still be a deep trap. There two charges are given where a level lies within 0.1 eV, and a neutral defect's spread carrier counts as given up. The screening length is 2π times the in-plane polarisability. One-electron levels are Kohn–Sham eigenvalues above that method's valence band, aligned by the far atoms with no charge correction. They're among the ten bands on either side of the last filled one, less those that spread over the cell. Without spin or spin–orbit coupling each holds two electrons. HSE06's solid reservoirs have r²SCAN+rVV10's cells, which are scaled to its own minimum unless they hold layers, chains or molecules. In a limit that is rich in one of the host's elements, the monolayer sets the other's, and no further compound is considered. A method in which the monolayer is unstable against its elements has no such limits. Heights count from the bent sheet, and nearest atoms are in Å from the defect's middle, with z along the normal. Moments are Hirshfeld's. A small v is a vacancy.", "notes": ["At the charge +2, r²SCAN+rVV10 didn't hold a further hole at the defect.", "At the charge -2, r²SCAN+rVV10 didn't hold a further electron at the defect."], "host_values": {"lattice_constants_Å": {"HSE06": [3.823], "r²SCAN+rVV10": [3.815], "rev-vdW-DF2": [3.848]}, "bonds_in_HSE06_Å": {"Sn–Se": [2.7]}, "band_gap_eV": {"HSE06": 1.52, "screened hybrid": 2.36, "r²SCAN+rVV10": 1.1, "rev-vdW-DF2": 0.71, "r²SCAN+rVV10 with spin–orbit coupling": 1.08, "G₀W₀ from r²SCAN, on HSE06's structure": 2.19}, "valence_band_from_the_vacuum_eV": {"HSE06": -6.58, "screened hybrid": -7.05, "r²SCAN+rVV10": -6.34, "rev-vdW-DF2": -6.17, "r²SCAN+rVV10 with spin–orbit coupling": -6.29}, "static_screening_length_in_r²SCAN+rVV10_Å": 57.8, "carriers_trapped_by_the_perfect_sheet": {"about": "In the same cells and methods, the sheet with no defect was searched for a pair of holes or of electrons that traps itself, from joined atoms and broken bonds, and in HSE06 for a single carrier, from a few distortions. A positive depth means that they are lower trapped than in the band, and a negative one that the state is metastable. No barrier to trapping was calculated, and none of this was checked against a measurement.", "states": [{"carriers": "two holes", "structure_in_HSE06": "Of the host's atoms, these have drawn together: Se–Se from 3.82 to 2.39 Å. Of the host's atoms, these have drawn apart: Se–Sn from 2.70 to 3.85 Å (×2). The sheet bends by 0.2 Å across the cell.", "transition": "(+2/0)", "above_the_valence_band_eV": {"HSE06": -0.08, "screened hybrid": 0.24, "r²SCAN+rVV10": -0.44}}]}, "formation_energy_eV_per_formula_unit": {"HSE06": -1.22, "r²SCAN+rVV10": -1.11, "rev-vdW-DF2": -0.81}}, "formation_energy_when_neutral_eV": {"caution": "Some of these results are doubtful; see the notes after them.", "from H₂ gas and solid Se (P3_121)": {"HSE06": 1.72, "r²SCAN+rVV10": 1.68, "rev-vdW-DF2": 1.26}, "on the two limits": "They are lower bounds, since a guest's own compounds with the host's elements may form first, which can raise them by several eV.", "Sn-rich, with H from H₂ gas": {"HSE06": 1.11, "r²SCAN+rVV10": 1.13, "rev-vdW-DF2": 0.86}, "Se-rich, with H from H₂ gas": {"HSE06": 1.72, "r²SCAN+rVV10": 1.68, "rev-vdW-DF2": 1.26}, "notes_on_the_results": {"caution": ["A carrier spreads over the cell, so this value depends on the cell's size. In r²SCAN+rVV10 it moves by +0.24 eV from Γ to the zone's boundary."]}}, "charge_with_the_Fermi_level_at_mid_gap": {"HSE06": "+1", "screened hybrid": "+1", "r²SCAN+rVV10": "+1", "rev-vdW-DF2": "+1"}, "charges_stable_within_the_gap": {"HSE06": [1, 0], "screened hybrid": [1, 0, -1]}, "charge_transition_levels": [{"transition": "(+1/0)", "caution": "Some of these results are doubtful; see the notes after them.", "from_the_vacuum_eV": {"HSE06": -5.4, "screened hybrid": -5.42, "r²SCAN+rVV10": -5.55, "rev-vdW-DF2": -5.77, "r²SCAN+rVV10 with spin–orbit coupling": -5.54}, "above_the_valence_band_eV": {"HSE06": 1.18, "screened hybrid": 1.63, "r²SCAN+rVV10": 0.79, "rev-vdW-DF2": 0.41, "r²SCAN+rVV10 with spin–orbit coupling": 0.76}, "below_the_conduction_band_eV": {"HSE06": 0.34, "screened hybrid": 0.73, "r²SCAN+rVV10": 0.32, "rev-vdW-DF2": 0.31, "r²SCAN+rVV10 with spin–orbit coupling": 0.32}, "notes_on_the_results": {"caution": ["A carrier spreads over the cell, so this is a shallow, band-like level whose depth is mostly set by the cell's size, above all in the screened hybrid. In r²SCAN+rVV10 it moves by +0.19 eV from Γ to the zone's boundary."]}}, {"transition": "(0/-1)", "caution": "Some of these results are doubtful; see the notes after them.", "from_the_vacuum_eV": {"HSE06": -4.98, "screened hybrid": -5.04}, "above_the_valence_band_eV": {"HSE06": 1.6, "screened hybrid": 2.0}, "below_the_conduction_band_eV": {"HSE06": -0.08, "screened hybrid": 0.36}, "notes_on_the_results": {"caution": ["A carrier spreads over the cell at one of the two charges, so this value depends on the cell's size."]}}], "agreement_of_the_methods": "HSE06, r²SCAN+rVV10 and rev-vdW-DF2 agree on the sign of the formation energy from the elements, and span 0.46 eV, or 27% of the largest. HSE06, screened hybrid, r²SCAN+rVV10 and rev-vdW-DF2 agree on its charge at mid-gap. From the vacuum, the 4 functionals' (+1/0) levels span 0.37 eV, or 24% of HSE06's gap. From the vacuum, the 2 functionals' (0/-1) levels span 0.06 eV, or 4% of HSE06's gap.", "states": [{"charge": 1, "method": "HSE06", "net_spin_μB": 0, "structure": "One H lies 0.43 Å inwards and 0.64 Å sideways from a site of Se, with 1 Sn at 1.76 Å. From it, that site's other neighbours are 2 Sn at 3.16 Å. The sheet bends by 0.2 Å across the cell.", "Bader_charges_e": ["H -0.37"], "one_electron_levels_in_the_gap_eV": {"HSE06": [], "r²SCAN+rVV10 with spin–orbit coupling": []}, "charge_correction_eV": 0.55, "nearest_atoms": ["H 0.00 0.00 1.08", "Sn 0.00 -1.52 0.19", "Sn -2.14 1.81 -0.37", "Sn 2.15 1.81 -0.36", "Se -1.89 -0.50 -1.57", "Se 1.90 -0.50 -1.57", "Se -1.96 -2.66 1.64", "Se 1.97 -2.66 1.64", "Se -1.89 3.82 1.37", "Se 1.90 3.82 1.37", "Se -3.76 0.70 1.46", "Se 3.77 0.70 1.46", "Se 0.00 2.76 -1.67"]}, {"charge": 0, "method": "HSE06", "net_spin_μB": 1, "structure": "One H lies 0.42 Å inwards and 0.64 Å sideways from a site of Se, with 1 Sn at 1.76 Å. From it, that site's other neighbours are 2 Sn at 3.16 Å. The sheet bends by 0.2 Å across the cell.", "Bader_charges_e": ["H -0.38"], "electrons_spread_over_the_cell": 1, "one_electron_levels_in_the_gap_eV": {"HSE06": [], "r²SCAN+rVV10 with spin–orbit coupling": []}, "nearest_atoms": ["H 0.00 0.00 1.10", "Sn 0.00 -1.52 0.20", "Sn 2.15 1.81 -0.36", "Sn -2.14 1.81 -0.37", "Se 1.88 -0.51 -1.55", "Se -1.87 -0.51 -1.56", "Se -1.96 -2.66 1.65", "Se 1.96 -2.66 1.66", "Se 1.91 3.82 1.38", "Se -1.91 3.82 1.37", "Se 3.77 0.71 1.47", "Se -3.76 0.71 1.46", "Se 0.01 2.73 -1.69"], "next_states_found": [{"higher_by_eV": {"HSE06": 0.03}, "net_spin_μB": 1, "structure": "One H lies 0.51 Å inwards and 0.63 Å sideways from a site of Se, with 1 Sn at 1.77 Å. From it, that site's other neighbours are 2 Sn at 2.85 and 3.19 Å."}]}, {"charge": -1, "method": "HSE06", "net_spin_μB": 0, "structure": "One H lies 0.54 Å inwards and 0.68 Å sideways from a site of Se, with 1 Sn at 1.77 Å. From it, that site's other neighbours are 2 Sn at 2.60 and 3.23 Å. The sheet bends by 0.2 Å across the cell.", "Bader_charges_e": ["H -0.36"], "one_electron_levels_in_the_gap_eV": {"HSE06": ["0.93: filled, 69% on Se, 28% on Sn"]}, "charge_correction_eV": 0.54, "nearest_atoms": ["H 0.00 0.00 1.01", "Sn 0.03 -1.50 0.07", "Sn 1.83 1.69 0.27", "Sn -2.15 1.91 -0.46", "Se 1.96 -0.56 -1.52", "Se -1.92 -0.44 -1.66", "Se -2.00 -2.62 1.55", "Se 1.90 -2.69 1.67", "Se -3.76 0.74 1.37", "Se -2.00 3.88 1.40", "Se -0.09 2.93 -1.65", "Se 1.81 4.25 1.72", "Se 3.99 0.54 1.79"]}], "lowest_neutral_shapes_of_the_search": [{"method": "r²SCAN+rVV10, roughly, in the small cell", "above_the_lowest_eV": 0.0, "net_spin_μB": 1, "structure": "One H lies 0.64 Å inwards and 0.56 Å sideways from a site of Se, with 1 Sn at 1.82 Å. From it, that site's other neighbours are 2 Sn at 2.53 and 3.12 Å."}, {"method": "r²SCAN+rVV10, roughly, in the small cell", "above_the_lowest_eV": 0.02, "net_spin_μB": 1, "structure": "One H lies 0.75 Å inwards and 0.53 Å sideways from a site of Se, with 2 Sn at 2.04 Å. From it, that site's other neighbours are 1 Sn at 3.18 Å."}], "run_times": ["r²SCAN+rVV10 single point in our DFT code (36 atoms): 18 s on 4 vCPUs (AMD EPYC).", "r²SCAN+rVV10 rough relaxations of the search, up to eight in turn, in our DFT code, 16 runs (36 atoms): 52 to 1,427 s each on 4 vCPUs (AMD EPYC, Intel Xeon).", "relaxations with a learned potential, and not DFT (36 atoms): 8 s on one shared H100.", "relaxations with the learned potential PET-MAD, and not DFT (36 atoms): 81 s on 16 vCPUs (AMD EPYC).", "r²SCAN+rVV10 single point in our DFT code, 4 runs (108 atoms): 64 to 152 s each on 16 vCPUs (AMD EPYC, Intel Xeon).", "r²SCAN+rVV10 relaxation in our DFT code, 10 runs (108 atoms): 234 to 1,502 s each on 16 vCPUs (AMD EPYC, AMD EPYC 9755, Intel Xeon).", "HSE06 single point in our DFT code (108 atoms): 17 s on one H200.", "HSE06 relaxation in our DFT code, 5 runs (108 atoms): 17 to 31 s each on one H100.", "HSE06 search for a lower electronic state in our DFT code, 4 runs (108 atoms): 49 to 66 s each on one H100.", "r²SCAN+rVV10 search for a lower electronic state in our DFT code, 2 runs (108 atoms): 806 to 1,034 s each on 16 vCPUs (Intel Xeon).", "screened hybrid single point in our DFT code (108 atoms): 58 s on one H200.", "screened hybrid single point with a search for a lower electronic state in our DFT code, 3 runs (108 atoms): 64 to 167 s each on one H100.", "rev-vdW-DF2 single point in our DFT code (108 atoms): 41 s on 16 vCPUs (AMD EPYC).", "rev-vdW-DF2 relaxation with a search for a lower electronic state in our DFT code, 3 runs (108 atoms): 168 to 255 s each on 16 vCPUs (AMD EPYC).", "r²SCAN+rVV10 spin–orbit single point in our DFT code (108 atoms): 20 s on one H200.", "r²SCAN+rVV10 spin–orbit single point with a search for a lower electronic state in our DFT code, 2 runs (108 atoms): 28 to 47 s each on one H100."]}